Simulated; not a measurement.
{"material": "amorphous Bi₅₈Hf₂₄Ta₁₈ oxide", "family": "optical oxide films and glasses", "design": {"base": "Bi", "second": "Hf", "second_percent": 24, "third": "Ta", "third_percent": 18, "fourth": null, "fourth_percent": 0}, "nominal_atomic_percent": {"Bi": 20.71, "Hf": 8.57, "O": 64.29, "Ta": 6.43}, "method": "One cell of this glass, which learned potentials quenched from the melt and DFT then relaxed. One cell's values scatter about the glass's. Springs kept the hot anions from pairing. So fast a quench leaves more disorder than a real glass has, and the composition may really crystallise or unmix. VASP then calculated the cells in r²SCAN+rVV10 at one k-point, without spin. A cell counts as relaxed if no force is over 0.15 eV/Å. A learned potential proposes how the ions follow a strain or a field, and directions in which it slides are pinned. That can leave one cell's modulus a fifth too high. The moduli are Voigt's averages, an upper bound. Neighbours are counted within 1.32 times the cation's usual distance to its three nearest anions, and their means are over the cations. The mean bond length averages each kind of bond's median. The formation energy is from the elements' crystals and molecules, whose runs had their own cutoff and k-meshes, with no correction. The electrons' responses are plain r²SCAN's. ε∞ and the Born charges are from our DFT code, by perturbation theory on a 3×3×3 mesh, and the ions' part of κ from its r²SCAN+rVV10 forces at one k-point. For the charges and the ions' part, our DFT code first relaxed each cell's atoms and volume again, in r²SCAN+rVV10. ε∞, the other values and any relaxed structure shown are of the cells as VASP had relaxed them. The spectrum is VASP's, of independent electrons on a 2×2×2 mesh, with the empty bands raised by HSE06's shift. Tauc's line is fitted where α is 30,000 to 200,000 per cm, and no gap is given where it ends well below the cells' lowest transitions. The index is at 633 nm, from our DFT code's ε∞, with that spectrum's dispersion.", "check_against_measurements": {"summary": "Against measurements on dense films and bulk glasses of oxides and oxynitrides, this method's mean error, and its root-mean-square error in a change, were: density 1% low and 5% (45 cases); Young's modulus 18% low and 21% (29 cases); index 1% high and 3% (34 cases); dielectric constant κ 3% low and 37% (76 cases); Tauc gap 13% low and 23% (31 cases, and 1 with no value). Over amorphous materials of all sorts, they were 1% high and 2% for 50 bond lengths, and 1% high and 13% for 53 coordination numbers. No formation energy or thermal conductivity was compared. Those cases had ε∞, the Born charges and the forces from VASP, so the index and κ with our DFT code's haven't been compared with measurements.", "properties": {"density": {"bar": "met", "least_change_taken_as_resolved": "12%"}, "Young's modulus": {"bar": "missed, with an error in a change of 21% (23% among films), against a bar of 11% and 64% for predicting no change", "least_change_taken_as_resolved": "26%"}, "refractive index": {"bar": "missed, with an error in a change of 4.1% among films, against a bar of 3.5% and 19% for predicting no change", "least_change_taken_as_resolved": "7%"}, "dielectric constant κ": {"bar": "missed, with an error in a change of 37% (45% among films), against a bar of 15% and 90% for predicting no change", "least_change_taken_as_resolved": "57%"}, "Tauc gap": {"bar": "missed, with an error in a change of 23%, against a bar of 9% and 39% for predicting no change", "least_change_taken_as_resolved": "26%"}, "mean bond length": {"bar": "missed, with an error in a change of 2.7% among films, against a bar of 2% and 22% for predicting no change", "least_change_taken_as_resolved": "4%"}, "mean coordination number": {"bar": "missed, with an error in a change of 13% (15% among films), against a bar of 10% and 69% for predicting no change", "least_change_taken_as_resolved": "17%"}}}, "atoms_in_the_cell": {"Bi": 20, "Hf": 9, "O": 63, "Ta": 6}, "density_g_per_cm3": 9.045, "youngs_modulus_gpa": 81.115, "mean_coordination": 5.857, "mean_bond_length_angstrom": 2.225, "formation_energy_ev_per_atom": -2.377, "static_dielectric_constant": 36.204, "refractive_index": 2.342, "tauc_gap_ev": 3.836, "bulk_modulus_gpa": 65.577, "shear_modulus_gpa": 31.347, "electronic_dielectric_constant": 5.182, "hse06_gap_between_levels_at_gamma_ev": 3.785, "failures": [], "structure_from_the_learned_potential": {"cubic_cell_side_angstrom": 11.37, "positions_angstrom": {"Bi": [[10.524, 7.963, 7.409], [2.278, 1.48, 2.933], [6.922, 7.877, 2.266], [10.27, 9.321, 3.457], [3.475, 3.192, 6.716], [3.557, 8.053, 6.64], [4.628, 10.652, 4.179], [2.724, 8.071, 10.11], [7.015, 2.694, 9.971], [9.212, 11.212, 8.046], [6.394, 5.036, 7.606], [6.817, 1.752, 5.968], [10.297, 1.751, 4.869], [6.959, 8.465, 6.58], [2.122, 1.372, 10.025], [4.888, 5.345, 4.325], [10.652, 6.591, 1.063], [0.884, 5.109, 4.744], [7.759, 0.575, 2.545], [4.582, 10.67, 0.379]], "Hf": [[2.784, 8.349, 2.72], [8.493, 3.927, 2.514], [10.626, 1.444, 0.375], [8.372, 5.879, 10.423], [2.372, 4.585, 1.78], [0.701, 4.62, 10.003], [9.854, 4.073, 7.348], [4.067, 4.788, 10.082], [1.135, 10.244, 0.897]], "O": [[4.703, 1.002, 6.451], [7.369, 5.276, 3.752], [5.361, 9.112, 8.482], [6.708, 6.883, 0.094], [2.783, 2.567, 1.138], [8.81, 5.401, 6.282], [9.626, 2.517, 1.689], [4.387, 4.484, 8.056], [10.473, 9.658, 1.184], [10.869, 0.17, 6.586], [8.788, 4.275, 9.081], [2.478, 3.589, 9.545], [9.749, 9.659, 9.512], [1.788, 8.261, 0.637], [4.946, 2.774, 10.788], [5.419, 3.769, 5.694], [1.808, 0.183, 5.096], [9.136, 2.237, 6.676], [4.512, 8.53, 11.248], [9.061, 7.76, 11.35], [2.308, 5.959, 10.275], [4.666, 6.702, 9.45], [4.187, 3.709, 3.046], [2.978, 8.394, 4.682], [3.165, 10.259, 7.367], [6.939, 11.197, 7.393], [0.832, 9.144, 7.037], [2.553, 6.346, 2.738], [5.155, 9.506, 5.934], [6.541, 2.761, 7.949], [2.966, 4.957, 5.526], [6.636, 11.27, 4.25], [6.434, 4.726, 9.973], [9.003, 0.316, 11.322], [0.986, 9.21, 2.884], [1.716, 1.085, 7.96], [11.292, 3.615, 5.85], [9.457, 11.351, 3.643], [2.698, 10.534, 10.796], [0.019, 2.684, 10.371], [9.172, 9.473, 6.835], [7.089, 9.543, 10.568], [4.973, 1.178, 2.015], [0.36, 0.008, 10.737], [0.095, 4.902, 8.123], [10.499, 5.99, 10.337], [4.905, 8.95, 2.774], [9.203, 7.391, 2.807], [2.959, 10.506, 1.969], [8.882, 5.207, 0.931], [1.405, 3.589, 3.335], [8.301, 2.444, 4.006], [5.386, 6.78, 6.297], [6.758, 3.337, 1.559], [0.719, 4.776, 0.758], [7.821, 9.731, 1.774], [9.976, 4.99, 3.587], [0.606, 0.76, 1.834], [4.133, 4.825, 0.751], [7.494, 7.12, 8.94], [4.73, 0.398, 9.404], [10.367, 7.336, 5.342], [7.569, 7.817, 4.636]], "Ta": [[8.934, 9.69, 11.228], [6.079, 7.944, 10.018], [8.886, 6.308, 4.509], [1.365, 11.023, 6.768], [4.929, 2.949, 1.384], [4.992, 10.96, 7.804]]}}, "structure_relaxed_by_dft": {"cubic_cell_side_angstrom": 11.31, "positions_angstrom": {"Bi": [[10.467, 7.915, 7.564], [2.271, 1.49, 2.929], [6.952, 7.811, 2.23], [10.213, 9.284, 3.583], [3.442, 3.095, 6.554], [3.61, 7.965, 6.633], [4.576, 10.569, 4.133], [2.584, 8.122, 10.006], [7.046, 2.662, 9.917], [9.206, 11.183, 7.974], [6.318, 5.036, 7.573], [6.846, 1.788, 5.872], [10.312, 1.742, 4.798], [6.999, 8.491, 6.591], [2.127, 1.398, 9.994], [4.873, 5.349, 4.273], [10.652, 6.66, 1.075], [0.88, 5.142, 4.742], [7.702, 0.602, 2.494], [4.585, 10.541, 0.406]], "Hf": [[2.754, 8.291, 2.711], [8.455, 3.941, 2.51], [10.553, 1.463, 0.336], [8.344, 5.853, 10.4], [2.314, 4.545, 1.76], [0.672, 4.65, 9.925], [9.796, 4.016, 7.328], [4.045, 4.755, 9.996], [1.075, 10.209, 0.924]], "O": [[4.696, 1.037, 6.478], [7.323, 5.291, 3.727], [5.309, 9.008, 8.403], [6.633, 6.819, 0.095], [2.714, 2.538, 1.079], [8.671, 5.296, 6.287], [9.519, 2.471, 1.68], [4.365, 4.237, 8.023], [10.354, 9.658, 1.225], [10.845, 0.129, 6.464], [8.824, 4.192, 9.128], [2.418, 3.586, 9.54], [9.69, 9.532, 9.453], [1.632, 8.203, 0.591], [4.91, 2.771, 10.703], [5.416, 3.732, 5.609], [1.909, 0.158, 5.084], [9.135, 2.146, 6.648], [4.414, 8.37, 11.107], [8.95, 7.737, 0.082], [2.312, 5.965, 10.164], [4.736, 6.556, 9.192], [4.088, 3.638, 3.013], [2.999, 8.382, 4.649], [3.176, 10.209, 7.399], [6.956, 11.068, 7.355], [0.851, 9.1, 7.171], [2.459, 6.301, 2.723], [5.148, 9.487, 5.917], [6.659, 2.766, 7.875], [2.98, 5.016, 5.51], [6.573, 11.289, 4.222], [6.449, 4.697, 9.952], [8.921, 0.345, 11.178], [0.948, 9.14, 2.878], [1.703, 1.137, 7.891], [11.228, 3.601, 5.843], [9.374, 11.305, 3.639], [2.661, 10.44, 10.764], [11.306, 2.693, 10.268], [9.151, 9.41, 6.768], [7.004, 9.477, 10.486], [4.906, 1.128, 1.931], [0.331, 0.014, 10.666], [0.062, 4.981, 8.041], [10.464, 6.104, 10.255], [4.871, 8.875, 2.678], [9.204, 7.391, 2.84], [2.908, 10.419, 1.986], [8.872, 5.202, 0.954], [1.357, 3.566, 3.322], [8.294, 2.482, 4.033], [5.378, 6.718, 6.149], [6.701, 3.323, 1.601], [0.67, 4.767, 0.722], [7.706, 9.744, 1.718], [9.942, 4.987, 3.599], [0.561, 0.778, 1.838], [4.079, 4.796, 0.737], [7.517, 7.092, 8.895], [4.788, 0.339, 9.43], [10.342, 7.202, 5.442], [7.604, 7.834, 4.635]], "Ta": [[8.843, 9.66, 11.17], [6.011, 7.856, 9.927], [8.853, 6.279, 4.555], [1.407, 10.957, 6.757], [4.88, 2.927, 1.343], [5.005, 10.918, 7.776]]}}, "run_times": ["melt and quench on the learned potential PET-MAD-S 1.6, 6 runs (98 to 103 atoms): 7,736 to 8,436 s each on 4 vCPUs (AMD EPYC).", "r²SCAN response to a field in our DFT code, 8 runs (98 to 101 atoms): 43 to 49 s each on one H100.", "r²SCAN+rVV10 relaxation in our DFT code, 4 runs (98 to 101 atoms): 97 to 617 s each on 8 vCPUs (AMD EPYC, Intel Xeon).", "r²SCAN+rVV10 force constants in our DFT code, along moves proposed by the learned potential PET-MAD-S 1.6, 4 runs (98 to 101 atoms): 234 to 574 s each on 8 vCPUs (AMD EPYC, Intel Xeon)."]}